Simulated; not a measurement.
{"formula": "Sr2YSbO6", "space_group": "P2_1/c", "property": "point defect", "of": {"defect": "Y on Sr's site"}, "method": {"name": "DD-RSH-CAM supercell at one k-point, with the atoms held where r²SCAN left them after a search in PBEsol, and corrected for its size", "program": "Our DFT code for the hybrid's energies, with VASP 6.6.1 for the search and the defect's orbitals, our DFT code for the band gap and the permittivities, and pydefect 0.10.1 for the correction", "known_error": "This sort of defect wasn't checked systematically, but donors' levels deeper than 0.1 eV were 0.4 eV from measured ones on average, and anion vacancies' 0.2 eV. Those checks against measurement, and any on this hybrid's levels in the notes, took its energies from VASP, and weren't repeated with our DFT code's, which are used here."}, "notes": ["Charges from +1 to −1 were calculated, in a supercell of 80 atoms whose images lie 11.6 Å apart. There, at one mean-value k-point, away from Γ, VASP relaxed eleven defect structures with PBEsol, and then, with r²SCAN, the best at each charge that the defect held. A relaxation stops, often at its first step in the second functional, once it is predicted to gain under 4 meV more in the first or 8 meV in the second, and that gain is counted. One that runs out of steps may have up to 50 meV left. The size correction (after Kumagai and Oba) uses a static permittivity of 15.4 to 17.5 by axis.", "This Y has its usual valence at a charge of +1, so at −1 the last electrons may be trapped on the host's atoms beside it. Only the nearest neighbours are listed, so longer bonds may be left out.", "In our tests on nine oxides of Zn, Cd or main-group metals, DD-RSH-CAM's gap was always wider than the measured one, by 0.7 eV on average. So this gap may be too wide, and levels may lie nearer one edge or both than is given.", "The remaining notes are on the crystal's structure and ground state.", "The gap in r²SCAN is typically 20 to 30% too narrow, by our tests."], "caution": "Some of these results are doubtful; see the notes after them.", "structure": {"cell": {"a": 5.814, "b": 5.865, "c": 10.07, "beta": 125.03}, "sites": [["Sr", "4e", 0.2583, 0.0328, 0.7505], ["Y", "2a", 0, 0, 0], ["Sb", "2d", 0.5, 0, 0.5], ["O", "4e", 0.1893, 0.0201, 0.2651], ["O", "4e", 0.2683, 0.7008, 0.039], ["O", "4e", 0.3438, 0.228, 0.0414]], "relaxed_in": "r²SCAN", "starting_structure": "a calculated one from the Materials Project"}, "values": {"host_band_gap_eV": 7.33, "stable_charges": [1, -1], "transition_levels": [{"charges": "+1/-1", "above_valence_band_eV": 5.85, "below_conduction_band_eV": 1.48}]}, "ground_state": {"method": "r²SCAN", "program": "our DFT code", "energy_above_hull_meV_per_atom": 0, "magnetic_order": "none"}, "notes_on_the_results": {"notes": ["VASP then ran DD-RSH-CAM on four of the defect's structures and on the perfect cell, with the atoms held. Those are the states that were stable in r²SCAN or might become so, and the hybrid hasn't tested any other charge. The valence-band top is the perfect cell's highest level, moved by r²SCAN's step from its k-point to the true top, and the gap of 7.3 eV is DD-RSH-CAM's by our DFT code. These values leave out spin–orbit coupling, which hardly changes the ground state's gap. DD-RSH-CAM's share of exact exchange falls from 100% at short range to 27% at long range, which is the inverse of the crystal's electronic permittivity, and is half way between at 0.3 Å. Our DFT code then ran each of VASP's DD-RSH-CAM supercells again, with its own PAW files, starting from VASP's spins, and sought no other spin. The hybrid's energies and forces, the potentials for its size corrections and the perfect cell's levels are all our DFT code's. VASP's runs give only the shapes and heights of the defect's orbitals, which decide whether a state counts, and the atoms' shares of the spin.", "As the Fermi level rises through the gap, the defect's charge goes from +1 to −1. (+1/−1) lies 5.85 eV above the valence-band top and 1.48 eV below the conduction-band bottom. It takes more than one electron at once (negative U), and there the charge 0 lies 0.62 eV higher.", "Counting from the valence-band top, the study from r²SCAN's energies, in HSE06's gap of 5.8 eV, has (+1/0) at 4.53 eV; (0/−1) unsettled at 4.90 eV. That puts (+1/0) 1.24 eV below HSE06's conduction-band bottom. That study's energy at a charge of 0 isn't plain r²SCAN's, whose self-interaction tends to spread a carrier. The trapped electron's energy is taken from its orbital, as calculated in the same structure without that carrier. Not all of that study's levels are settled.", "At a charge of +1, it has 8 O at 2.35 to 2.86 Å, where Sr had 8 O at 2.53 to 2.93 Å. At a charge of −1, it has 8 O at 2.07 to 3.07 Å, where Sr had 8 O at 2.53 to 2.93 Å, and one O atom has moved 0.9 Å towards the defect's site.", "At a charge of −1, DD-RSH-CAM leaves a force of 1.0 eV/Å, net of any in the perfect cell, on an atom, so that state might gain up to some tenths of an eV by relaxing. With self-interaction taken out, the study in r²SCAN traps an electron 1.24 eV from the conduction-band bottom, at a charge of 0. Methods can differ by half an eV or more on such a carrier, even on one structure.", "The remaining notes are on the crystal's structure and ground state.", "Learned potentials relaxed some other structures of this formula and put them higher, and DFT didn't calculate them, so one may still be lower."]}, "run_times": {"this_property": ["Our DFT code, r²SCAN DFPT permittivity and Born charges with their ground state (20 atoms, 36 k-points, further k-points of its own for the field's response): 15 s on 16 vCPUs (AMD EPYC).", "Our DFT code, RPA@r²SCAN dielectric matrix at one q-point with its ground state (20 atoms, 2 k-points, 1,173 empty bands, 150 eV screening cutoff): 29 s on 16 vCPUs (AMD EPYC).", "Our DFT code, DD-RSH-CAM single point (20 atoms, 24 k-points): 68 s on 16 vCPUs (AMD EPYC).", "Our DFT code, DD-RSH-CAM's screened stand-in single point with band energies (20 atoms, 24 k-points, bands at 4 k-points): 1.8 min on 16 vCPUs (AMD EPYC).", "Our DFT code, r²SCAN single point (20 atoms, 36 k-points): 12 s on 4 vCPUs (AMD EPYC).", "Our DFT code, HSE06 single point with band energies (20 atoms, 24 k-points, bands at 4 k-points): 97 s on 16 vCPUs (AMD EPYC).", "Our DFT code, r²SCAN single point with band energies (20 atoms, 64 k-points, bands at 4 k-points): 16 s on 4 vCPUs (AMD EPYC).", "Our DFT code, r²SCAN DFPT Γ-point phonons, permittivity and Born charges with their ground state (20 atoms, 36 k-points, further k-points of its own for the field's response): 40 s on 16 vCPUs (AMD EPYC).", "pydefect, finite-size charge corrections, 22 runs: 2 to 4 s each on 4 vCPUs, summing to 58 s.", "Our DFT code, DD-RSH-CAM single point of a supercell, 5 runs (80 atoms, 1 k-point): from 3.9 min to 26 min on 4 vCPUs (Intel Xeon), summing to 84 min.", "Its runs, timed or not, include those on the perfect crystal, and the semilocal search for the defect's structures."]}}